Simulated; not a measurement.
{"formula": "AgMn2GeTe4", "space_group": "I-42m", "property": "orbital make-up of the electronic states", "method": {"name": "r²SCAN+rVV10, with Löwdin's projections of the states", "program": "our DFT code", "known_error": "In our tests on 61 crystals, our DFT code and VASP agreed within 0.05 eV on a centre and 1 point on a share nine times in ten, but another choice of orbitals often changes a share by 10 to 60% of itself, and typically moves a centre by 0.1 eV, or by 0.3 for an early metal's d and 0.7 for a metal's p."}, "notes": ["Our DFT code projects the states on free atoms' orbitals, made orthogonal by Löwdin's method, and our own script averages over energy, so counts and shares are approximate.", "A shell's centre is the mean energy of the middle 80% of its filled states, over all its element's atoms, and its marks are the means around their 10% and 90% points. Its count includes its share of the bonds, so a formally empty shell has one too.", "Energies are from the Fermi level, and states are counted down to −12 eV, or −17 for Ge 4s, Ge 4p, Te 5s and Te 5p. A shell may have gaps between its marks, so its centre is a mean and needn't be a level. Weight in a distant band can pull a mark far out, and the centre too.", "Densities of states are of both spins, and are converged to about 5%, except beside narrow peaks and in dips. Those at the Fermi level are averaged over about 0.1 eV, so beside a steep edge they take in its tail.", "The rest of the states lies in shells that aren't named, such as most elements' outer s, or in no orbital, as between the atoms. Most metals' empty p shells aren't projected on, so their neighbours' counts and shares take in part of that weight.", "These states are calculated without spin–orbit coupling, which would split Te 5p.", "The remaining notes are on the crystal's structure and ground state.", "r²SCAN+rVV10 can give a metal moments that are too large, or that the real one lacks, and can choose the wrong order."], "caution": "The crystal's structure or ground state is in some doubt; see the notes after the results.", "values": {"filled_shells": {"Ag 4d": {"electrons_per_atom": 9.9, "centre_eV": -4.37, "lower_mark_eV": -5.0, "upper_mark_eV": -2.6}, "Mn 3d": {"electrons_per_atom": 5.4, "centre_eV": -3.76, "lower_mark_eV": -4.7, "upper_mark_eV": -2.0}, "Ge 4s": {"electrons_per_atom": 1.7, "centre_eV": -8.58, "lower_mark_eV": -12.6, "upper_mark_eV": -1.6}, "Ge 4p": {"electrons_per_atom": 2.2, "centre_eV": null, "lower_mark_eV": null, "upper_mark_eV": -2.3}, "Te 5s": {"electrons_per_atom": 1.8, "centre_eV": -11.76, "lower_mark_eV": -12.5, "upper_mark_eV": -8.6}, "Te 5p": {"electrons_per_atom": 4.7, "centre_eV": -3.18, "lower_mark_eV": -5.2, "upper_mark_eV": -1.2}}, "states_at_the_fermi_level_per_eV_per_atom": 0.041, "mean_states_per_eV_per_atom_in_ranges_from_the_fermi_level": {"−1.5 to 0 eV": 0.3, "−0.3 to 0 eV": 0.19, "0 to 0.3 eV": 0.028, "0 to 1.5 eV": 0.39}, "shares_at_the_fermi_level_percent": {"Te 5p": 54, "Ge 4s": 19, "Mn 3d": 16, "Ag 4d": 3, "Te 5s": 2, "Ge 4p": 1, "the rest": 5}, "states_at_the_fermi_level_per_eV_per_atom_of_its_element": {"Ag 4d": 0.008, "Mn 3d": 0.027, "Ge 4s": 0.061, "Ge 4p": 0.003, "Te 5s": 0.002, "Te 5p": 0.045}}, "structure": {"cell": {"a": 6.35, "c": 12.397}, "sites": [["Ag", "2a", 0, 0, 0], ["Mn", "4d", 0, 0.5, 0.25], ["Ge", "2b", 0, 0, 0.5], ["Te", "8i", 0.2462, 0.2462, 0.3715]], "relaxed_in": "r²SCAN+rVV10", "starting_structure": "a calculated one from the Alexandria database"}, "ground_state": {"method": "r²SCAN+rVV10", "program": "our DFT code", "energy_above_hull_meV_per_atom": 72, "magnetic_order": "ferromagnetic"}, "notes_on_the_results": {"notes": ["Part of Ge 4p lies far down, among the s bands, which pull its lower mark down to −11.6 eV, and can pull its centre too, which comes out at −4.67 eV, so neither is given as a value.", "Within 1.5 eV of the Fermi level the density of states, per eV and atom and averaged over about 0.1 eV, is highest (1.35) at the upper end of that range. Within 1.5 eV of the Fermi level it is lowest (0.025) at +0.10 eV.", "The remaining notes are on the crystal's structure and ground state.", "The ground state's bands, in r²SCAN+rVV10, touch or overlap only slightly, and that functional can close a real gap."]}, "run_times": {"this_property": ["Our DFT code, r²SCAN+rVV10 single point with density of states (8 atoms, 7×7×7 k-mesh, 12×12×12 k-mesh for the density of states, spin-polarised): 91 s on 16 vCPUs (AMD EPYC)."]}}